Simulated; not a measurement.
{"formula": "Ca3Gd4O9", "space_group": "R3", "property": "spontaneous polarisation and its reversal", "method": {"name": "r²SCAN, by the Berry phase along a path from a relaxed non-polar structure, at 0 K", "program": "The DFT code, with our own scripts for that structure, the path, the branch and the barrier", "known_error": "In our tests on 22 ferroelectric phases, the polarisation at 0 K was typically 28% from the one measured at finite temperature and usually too high, by half or more in all five with barriers under 5 meV per atom. At worst it was 6.6 times the measured one in SrBi₂Ta₂O₉ and 3.5 times in Sn₂P₂S₆, or 1.9 and 2.3 times other published values, which we took up only after seeing those misses. No measurement tests the barrier or the field."}, "notes": ["The polarisation is the change from the reference, a non-polar structure halfway to the reversed crystal, on the one branch that the Berry phase follows over 6 points of a path from there to the crystal, which are interpolated and not relaxed. It is the charge that this route carries, and one that moves other atoms, or turns whole molecules, can give another size or the opposite sign.", "The reference was relaxed with its symmetry held, and is given with its own axes, origin and order of sites.", "The shifts of the crystal's sites run from the reference to the crystal, and are measured from the mean of the O atoms.", "The reference is the top of the path. Another route could be easier.", "The ideal field comes from the path's steepest slope of the energy against the polarisation, with the whole crystal turning over at once. Real crystals switch at far lower fields, by moving the walls between domains, if they don't break down first.", "Of four far references that were found, DFT was given only the two that a learned potential, PET-OMat, chose after relaxing each itself. No value here is the potential's.", "The remaining notes are on the crystal's structure and ground state.", "The gap in r²SCAN is typically 20 to 30% too narrow, by our tests.", "r²SCAN can choose the wrong magnetic order, or give one to a crystal that really has none."], "caution": "Some of these results are doubtful; see the notes after them.", "structure": {"cell": {"a": 5.839, "c": 25.449}, "sites": [["Ca", "3a", 0, 0, 0], ["Ca", "3a", 0, 0, 0.1812], ["Ca", "3a", 0, 0, 0.5652], ["Gd", "3a", 0, 0, 0.3083], ["Gd", "3a", 0, 0, 0.4352], ["Gd", "3a", 0, 0, 0.7425], ["Gd", "3a", 0, 0, 0.8732], ["O", "9b", 0.023, 0.6506, 0.0372], ["O", "9b", 0.0411, 0.3372, 0.9236], ["O", "9b", 0.0436, 0.7079, 0.485]], "relaxed_in": "r²SCAN", "starting_structure": "a guess, made by putting other elements into a known structure and scaling its cell"}, "values": {"spontaneous_polarisation_μC_per_cm2": 18.2, "switching_barrier_upper_bound_meV_per_atom": 7.6, "polar_well_depth_upper_bound_meV_per_atom": 7.6, "ideal_switching_field_upper_bound_MV_per_cm": 6.7, "its_components_along_the_axes_μC_per_cm2": {"c": -18.2}, "quanta_between_branches_μC_per_cm2": {"c": 163}, "shifts_along_the_polarisation_Å": {"Ca1": 0.06, "Ca2": 0.06, "Ca3": 0.71, "Gd1": 0.09, "Gd2": 0.13, "Gd3": 0.08, "Gd4": 0.02, "O1": -0.02, "O2": 0.07, "O3": -0.05}, "reference_band_gap_eV": 3.85, "reference_energy_above_the_crystal_meV_per_atom": 7.6, "reference_structure": {"space_group": "R32", "cell": {"a": 5.857, "c": 25.394}, "sites": [["Ca", "3a", 0, 0, 0], ["Ca", "6c", 0, 0, 0.4093], ["Gd", "6c", 0, 0, 0.1527], ["Gd", "6c", 0, 0, 0.281], ["O", "9d", 0.3802, 0, 0], ["O", "18f", 0.0162, 0.6413, 0.4433]]}}, "ground_state": {"method": "r²SCAN", "program": "dft", "energy_above_hull_meV_per_atom": 143, "magnetic_order": "antiferromagnetic", "kind_of_order_is_decided_in_this_method": false}, "notes_on_the_results": {"notes": ["The path has a gap at every point that was calculated.", "The search went on to far references, which take a large shear, or a shift of over 1.2 Å for some atom or 0.56 Å as a root mean square. Their paths' values are printed only for comparison, since a real crystal may well not switch by so long a route.", "A far one, in space group R-3, lies 98.4 meV per atom above the crystal. Its unrelaxed path's barrier is 157 meV per atom, and it carries 18.2 μC/cm².", "A far one, in space group P-1, lies 13.3 meV per atom above the crystal. Its unrelaxed path's barrier is 477 meV per atom, and it carries 145 μC/cm².", "The remaining notes are on the crystal's structure and ground state.", "The crystal's relaxation moved far from the starting structure.", "The magnetic order is undecided, since the lowest states are too close to rank with confidence.", "The gap depends on the order: in r²SCAN and on the same k-points, another state, with a net moment of 14.0 μB per formula unit, has a gap that is 0.17 eV narrower."]}, "run_times": {"this_property": ["r²SCAN relaxation, 4 runs (32 atoms, spin-polarised): from 20 s (24 k-points, 2 steps) to 49 s (24 k-points, 12 steps) on 16 vCPUs (AMD EPYC), summing to 1.9 min.", "r²SCAN single point, 3 runs (32 atoms, spin-polarised): from 16 s (98 k-points) to 36 s (112 k-points) on 16 vCPUs (AMD EPYC), summing to 83 s.", "r²SCAN single point with band energies, 8 runs (32 atoms, spin-polarised): from 21 s (98 k-points, bands at 15 k-points) to 99 s (112 k-points, bands at 75 k-points) on 16 vCPUs (AMD EPYC), summing to 6.2 min.", "r²SCAN single point with Berry-phase polarisation, 26 runs (32 atoms, 5×5×5 k-mesh, spin-polarised): 2.9 to 12 min each on 16 vCPUs, summing to 3.1 h.", "The learned potential PET-OMat, screening of polarisation-switching paths (32 atoms, 4 paths): 31 s on 4 vCPUs (AMD EPYC).", "Together these used 52 vCPU-hours."]}}